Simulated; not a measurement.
{"formula": "CuInGeSe4", "space_group": "I-4", "property": "point defect", "of": {"defect": "Sb on Ge's site"}, "method": {"name": "r²SCAN+rVV10 supercell at one k-point, searched from several starting structures in PBEsol, corrected for its size, and set against HSE06's band edges", "program": "VASP 6.6.1, with our DFT code for the band edges and the permittivity, and pydefect 0.10.1 for the correction", "known_error": "Twenty donors' levels were 0.15 eV from measured ones on average, but the seven deeper than 0.1 eV were 0.4 off and the worst 1.4; formation energies were 0.5 eV off for Schottky and Frenkel pairs, nearly all in halides, and a like calculation of neutral oxygen vacancies was 0.8 eV off."}, "notes": ["Charges from +1 to −1 were calculated, in a supercell of 56 atoms whose images lie 11.5 Å apart. There, at one mean-value k-point, away from Γ, VASP relaxed ten defect structures with PBEsol, and then, with r²SCAN+rVV10, the best at each charge that the defect held. A relaxation stops, often at its first step in the second functional, once it is predicted to gain under 4 meV more in the first or 8 meV in the second, and that gain is counted. One that runs out of steps may have up to 50 meV left. The size correction (after Kumagai and Oba) uses a static permittivity of 10.7 to 11.8 by axis.", "The remaining notes are on the crystal's structure and ground state.", "r²SCAN+rVV10 puts Cu's and Ag's filled d levels too high, so such a compound's gap is typically 0.6 to 1.1 eV too narrow, and can close."], "caution": "Some of these results are doubtful; see the notes after them.", "values": {"host_band_gap_eV": 1.74, "stable_charges": [1, 0, -1], "transition_levels": [{"charges": "+1/0", "above_valence_band_eV": 0.81, "below_conduction_band_eV": 0.93}, {"charges": "0/-1", "above_valence_band_eV": 0.9, "below_conduction_band_eV": 0.83}], "formation_energy_with_fermi_level_at_valence_band_top_eV": {"+1": 0.19, "0": 1.0, "-1": 1.9}, "formation_energy_with_fermi_level_in_mid_gap_eV": 1.0, "growth_for_these_energies": {"favours_the_defect": "most", "chemical_potentials_from_elements_at_0_K_eV": {"Sb": -0.77, "Ge": -0.94}, "in_equilibrium_with": ["elemental Se", "solid Cu₃GeSe₄ from OQMD", "solid CuIn₅Se₈ (structure by analogy)", "solid InSbSe₃ from the Materials Project"]}, "unpaired_electrons": {"+1": 0, "0": 1, "-1": 0}, "capture_of_a_carrier": {"charge_before": -1, "captures": "hole", "zero_phonon_line_eV": 0.9, "relaxation_energy_eV": 0.3, "mean_phonon_energy_meV": 12, "huang_rhys_factor": 25.2, "classical_barrier_to_nonradiative_capture_eV": 0.31, "emission_peak_if_radiative_eV": 0.6, "emission_width_at_300_K_eV": 0.29}}, "structure": {"cell": {"a": 5.744, "c": 10.655}, "sites": [["Cu", "2a", 0, 0, 0], ["In", "2b", 0, 0, 0.5], ["Ge", "2c", 0, 0.5, 0.25], ["Se", "8g", 0.2372, 0.232, 0.137]], "relaxed_in": "r²SCAN+rVV10", "starting_structure": "a calculated one from the Materials Project"}, "ground_state": {"method": "r²SCAN+rVV10", "program": "our DFT code", "energy_above_hull_meV_per_atom": 0, "magnetic_order": "none"}, "notes_on_the_results": {"notes": ["Aligned by the mean electrostatic potential, HSE06's valence-band top lies 0.46 eV below r²SCAN+rVV10's, and its conduction-band bottom 0.23 eV above r²SCAN+rVV10's, whose gap is 1.05 eV with the supercell's settings. Unless it is said below, a deep level stays put while those edges move, so its depth changes by that edge's shift.", "At a charge of +1, it has 4 Se at 2.55 Å, where Ge had 4 Se at 2.38 Å. At a charge of 0, with one unpaired electron and 56% of the atoms' spin on two Se and one Sb, it has 4 Se at 2.61 to 2.70 Å, where Ge had 4 Se at 2.38 Å. At a charge of −1, it has 4 Se at 2.65 to 2.81 Å, where Ge had 4 Se at 2.38 Å, and lies 0.4 Å off the site.", "At a charge of −1 the defect can capture a hole from the valence-band top, which frees 0.90 eV. The atoms then move, by 5.7 amu^½ Å in mass-weighted distance, and give 0.30 eV to phonons, so the emission peaks at 0.60 eV. Of that relaxation, 0.03 eV is the correction for the cell's size, mostly for the ions' polarisation beyond it. The motion and its forces are only those within the cell. By the forces that set off that motion, the phonons' mean energy is 12 meV, and so the Huang–Rhys factor is 25. That makes the band 0.14 eV wide at half its height in the cold, and 0.29 eV at 300 K. The two states' parabolas cross 0.31 eV up, which is the classical barrier to capture without light. Any error in HSE06's gap passes into these energies. Stiff modes rule the phonons' mean energy, so the Huang–Rhys factor is a lower bound. In our tests in GaN, this method's emission peaks were 0.15 to 0.9 eV too low.", "The charge 0 is stable by only 0.05 eV, which is within this method's error, so it may not be stable at all. Only the nearest neighbours are listed, so longer bonds may be left out.", "Another form of this crystal is 2 meV per atom lower, so this one may be unstable to a distortion that this supercell can't hold."]}, "run_times": {"this_property": ["Our DFT code, r²SCAN single point, 2 runs (7 atoms): 8 s (4×4×4 k-mesh) and 12 s (245 k-points) on 4 vCPUs (AMD EPYC).", "Our DFT code, r²SCAN single point with band energies, 3 runs (7 atoms): from 7 s (4×4×4 k-mesh, bands at 3 k-points) to 14 s (4×4×4 k-mesh, bands at 62 k-points) on 4 vCPUs (AMD EPYC), summing to 28 s.", "Our DFT code, HSE06 single point with band energies (7 atoms, 5×5×5 k-mesh, bands at 2 k-points): 84 s on 16 vCPUs (AMD EPYC).", "Our DFT code, r²SCAN DFPT Γ-point phonons, permittivity and Born charges with their ground state (7 atoms, 128 k-points, 9×9×9 k-mesh for the density and further k-points of its own for the field's response): 6.8 min on 4 vCPUs (Intel Xeon 6975P-C).", "pydefect, finite-size charge corrections, 10 runs: 2 to 3 s each on 4 vCPUs (AMD EPYC), summing to 23 s.", "Its runs, timed or not, include those on the perfect crystal, and any on an element, but not those behind its hull of competing phases."]}}